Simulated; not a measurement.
{"formula": "CsSBr2", "space_group": "C2", "property": "relaxed structure and formation energy", "method": {"name": "r²SCAN+rVV10", "program": "dft", "known_error": "On compounds with a large volume per atom in our tests, it missed measured formation enthalpies by 0.06 eV per atom and volumes by 1.7% on average. Its competing phases and elements may have used any of our builds. Put on one zero, their energies agreed within 0.13 meV per atom in nine of ten, but about one magnetic run in fifty ended in another state."}, "notes": ["A learned potential took the relaxation's first steps, and DFT finished it. No distortion of lower symmetry was looked for, except any that an order of spins or orbitals brings, so the crystal may be unstable against one.", "The hull is built from a list of measured and predicted phases of these elements, in the same method. Most of those were relaxed by a learned potential and then loosely by DFT, which in a few left the potential's cell as it was.", "A label such as Br1 counts that element's sites, in the structure's order.", "The formation energy is relative to bcc Cs, orthorhombic S₈ and solid Br₂.", "The gap of a halide in r²SCAN+rVV10 is typically 25 to 35% too narrow, by our tests."], "values": {"formation_energy_eV_per_atom": -1.004, "energy_above_hull_meV_per_atom": 67, "cohesive_energy_eV_per_atom": 2.71, "band_gap_eV": 2.22, "gap_is_direct": true, "least_direct_gap_eV": 2.22, "density_g_per_cm3": 3.22, "volume_Å3_per_atom": 41.89, "magnetic_order": "none", "dimensions_of_bonding": 3, "is_polar": true, "nearest_neighbours_Å": {"S–S": 1.94, "S–Br": 2.31, "Br–Br": 3.18, "Cs–Br": 3.54}, "neighbours": {"Cs": "7 Br at 3.54 to 3.96 Å", "S": "1 S at 1.94 Å and 1 Br at 2.31 Å (S–S–Br 111°)", "Br1": "1 S at 2.31 Å and 2 Cs at 3.65 and 3.96 Å", "Br2": "1 Br at 3.18 Å and 5 Cs at 3.54 to 3.69 Å"}, "lowest_mixture_of_other_formulas": [{"formula": "Cs2SBr6", "space_group": "Fm-3m", "share_of_atoms": 0.562, "formation_energy_eV_per_atom": -0.989, "structure_is_by_analogy": true}, {"formula": "CsBr", "space_group": "Pm-3m", "share_of_atoms": 0.25, "formation_energy_eV_per_atom": -2.06, "structure_is_from": "the Materials Project"}, {"formula": "S", "share_of_atoms": 0.188}], "energy_above_that_mixture_meV_per_atom": 67}, "structure": {"cell": {"a": 7.05, "b": 7.218, "c": 13.173, "beta": 91.2}, "sites": [["Cs", "4c", 0.2409, 0, 0.3517], ["S", "4c", 0.1302, 0.6514, 0.978], ["Br", "4c", 0.1681, 0.8492, 0.8416], ["Br", "4c", 0.2422, 0.5095, 0.3775]], "relaxed_in": "r²SCAN+rVV10", "before_relaxation": {"source": "a calculated one from the Alexandria database", "space_group": "P1", "cell": {"a": 5.21, "b": 5.212, "c": 13.685, "alpha": 91.75, "beta": 91.56, "gamma": 91.06}, "sites": [["Cs", "1a", 0, 0, 0], ["Cs", "1a", 0.4883, 0.4859, 0.7163], ["S", "1a", 0.2786, 0.9851, 0.3309], ["S", "1a", 0.5336, 0.2306, 0.3833], ["Br", "1a", 0.4301, 0.7439, 0.1986], ["Br", "1a", 0.509, 0.4911, 0.984], ["Br", "1a", 0.7623, 0.071, 0.5168], ["Br", "1a", 0.9974, 0.9776, 0.7323]]}}, "notes_on_the_results": {"notes": ["The crystal's relaxation began in space group P1 with 8 atoms in the primitive cell, and ended within 0.03 Å of the higher symmetry of space group C2.", "Another structure of this formula, one from Alexandria in space group P1, is level with the crystal, and has nearly the same volume.", "No moments survive from a start with parallel spins.", "The band gap is direct, at the zone-boundary point k = (0, 0, 0.5). Here k is in the reciprocal axes of the conventional cell."]}, "run_times": {"relaxation_and_ground_state": ["The learned potential PET-MAD, first guess at the structure, which DFT may not use (8 atoms): 11 s on 4 vCPUs (AMD EPYC).", "r²SCAN+rVV10 single point (8 atoms, 32 k-points, spin-polarised): 17 s on 4 vCPUs (Intel Xeon 6975P-C).", "r²SCAN+rVV10 relaxation, 2 runs (8 atoms): 60 s (120 k-points, 2 steps) and 80 s (32 k-points, 12 steps) on 4 vCPUs (Intel Xeon).", "r²SCAN+rVV10 single point with band energies, 2 runs (8 atoms, 32 k-points): 8 s (bands at 7 k-points) and 25 s (bands at 102 k-points) on 4 vCPUs.", "Together these used 13 vCPU-minutes."]}}